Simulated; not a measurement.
{"formula": "CeCo2CmO6", "space_group": "P2_1", "property": "electric field gradients and quadrupole couplings", "method": {"name": "r²SCAN+U (U = 1 eV on Ce and 2.3 eV on Co)", "program": "dft", "known_error": "In our tests on 74 crystals, none a known magnet or with a U, 83 quadrupole couplings lay typically 10% from the measured ones, but small ones can be far off, and in four salts with nearly degenerate d orbitals Fe's Mössbauer splittings were mostly 1.6 to 3 times too large."}, "notes": ["The gradients are for atoms at rest. Vzz is the tensor's principal value of largest size. A coupling is the size of eQVzz/h, for the isotope's tabulated quadrupole moment Q (Stone, IAEA, INDC(NDS)-0833, 2021). A site's number counts its element's sites in the structure's order.", "Spin–orbit coupling is left out, which can move the gradients at and beside Ce and Cm. In our tests it moved some heavy elements' by next to nothing, and Bi's in Bi₂Se₃ by over half.", "The gradients are those of the magnetic state, whose order, uneven filling of the orbitals or slight distortion can give a site a gradient or an asymmetry that the structure's symmetry forbids. Where it makes a site's atoms differ, the largest is given. An NQR line leaves out the hyperfine field of that order, which would split it.", "The remaining notes are on the crystal's structure and ground state.", "The crystal's relaxation began in space group Pmc2_1 with 20 atoms in the primitive cell, and didn't keep that symmetry.", "Nearly all the compounds of Cm from which the hull is built are copies of like elements' compounds, so a missing competing phase is likelier than usual.", "In our tests on oxides, the gap in r²SCAN with a U missed measured ones by 0.5 eV on average, and was about as often too wide as too narrow.", "With spin–orbit coupling a gap in r²SCAN+U is usually too narrow, so it needn't be nearer the real one than the gap without.", "r²SCAN+U can choose the wrong magnetic order, or give one to a crystal that really has none.", "With a U, an order of the d orbitals can distort a crystal far more than it really does."], "caution": "The crystal's structure or ground state is in some doubt; see the notes after the results.", "values": {"sites": {"Ce": {"Vzz_1e21_V_per_m2": null}, "Co1": {"Vzz_1e21_V_per_m2": 10.8, "asymmetry": 0.72, "Vzz_axis": "at 62° to its shortest bond (to O)", "isotope": "59Co", "quadrupole_coupling_size_MHz": 110, "highest_NQR_line_MHz": 22.2}, "Co2": {"Vzz_1e21_V_per_m2": 14.5, "asymmetry": 0.22, "Vzz_axis": "at 19° to its shortest bond (to O)", "isotope": "59Co", "quadrupole_coupling_size_MHz": 147, "highest_NQR_line_MHz": 31.4}, "Cm": {"Vzz_1e21_V_per_m2": null}, "O1": {"Vzz_1e21_V_per_m2": 3.38, "asymmetry": 0.43, "isotope": "17O", "quadrupole_coupling_size_MHz": 2.09, "highest_NQR_line_MHz": 0.607}, "O2": {"Vzz_1e21_V_per_m2": 3.75, "asymmetry": 0.25, "isotope": "17O", "quadrupole_coupling_size_MHz": 2.32, "highest_NQR_line_MHz": 0.688}, "O3": {"Vzz_1e21_V_per_m2": 4.72, "asymmetry": 0.24, "isotope": "17O", "quadrupole_coupling_size_MHz": 2.92, "highest_NQR_line_MHz": 0.867}, "O4": {"Vzz_1e21_V_per_m2": 3.43, "asymmetry": 0.43, "isotope": "17O", "quadrupole_coupling_size_MHz": 2.12, "highest_NQR_line_MHz": 0.616}, "O5": {"Vzz_1e21_V_per_m2": 4.89, "asymmetry": 0.39, "isotope": "17O", "quadrupole_coupling_size_MHz": 3.02, "highest_NQR_line_MHz": 0.882}, "O6": {"Vzz_1e21_V_per_m2": 4.34, "asymmetry": 0.75, "isotope": "17O", "quadrupole_coupling_size_MHz": 2.69, "highest_NQR_line_MHz": 0.741}}}, "structure": {"cell": {"a": 5.366, "b": 5.751, "c": 7.583, "beta": 90.25}, "sites": [["Ce", "2a", 0.2294, 0, 0.001], ["Co", "2a", 0.2509, 0.4262, 0.2491], ["Co", "2a", 0.2537, 0.4257, 0.7445], ["Cm", "2a", 0.2735, 0.8534, 0.4996], ["O", "2a", 0.0577, 0.7359, 0.1877], ["O", "2a", 0.0649, 0.7342, 0.8158], ["O", "2a", 0.1428, 0.4586, 0.5094], ["O", "2a", 0.365, 0.3865, 0.9914], ["O", "2a", 0.4352, 0.1207, 0.6977], ["O", "2a", 0.436, 0.1155, 0.295]], "relaxed_in": "r²SCAN+U (U = 1 eV on Ce and 2.3 eV on Co)", "starting_structure": "a guess, made by putting other elements into another crystal's structure, with its cell estimated from like compounds, by learned potentials and a fit to DFT's volumes"}, "ground_state": {"method": "r²SCAN+U", "program": "dft", "energy_above_hull_meV_per_atom": 67, "magnetic_order": "ferrimagnetic", "kind_of_order_is_decided_in_this_method": false}, "notes_on_the_results": {"notes": ["In 10²¹ V/m², Vzz comes out as −12.3 (asymmetry 0.31) at Ce and −31.1 (asymmetry 0.07) at Cm. That isn't given as a value, since the f shell may be partly filled, and this calculation can't be relied on for which of its orbitals are filled.", "By Löwdin's projections, Co1's d orbitals hold 7.22 electrons, and dxy + dx²−y² − (dxz + dyz)/2 − dz² is +0.40, with z along the axis of Vzz; Co2's d orbitals hold 6.94 electrons, and dxy + dx²−y² − (dxz + dyz)/2 − dz² is +0.64, with z along the axis of Vzz. These counts move charge from anions to cations, so they compare only between sites with like neighbours, and to about 0.03 electron. A positive imbalance makes Vzz more positive, but uneven p orbitals, which aren't counted, often outweigh it.", "The remaining notes are on the crystal's structure and ground state.", "The magnetic order is undecided, since the lowest states are too close to rank with confidence.", "Against the structure on which the magnetic orders were first compared, the lowest one's relaxation shifts atoms by up to 0.07 Å.", "The electrons with a U may settle in several states, and this is the lowest that a search found in this cell."]}, "run_times": {"this_property": ["r²SCAN+U single point with electric field gradients (20 atoms, 72 k-points, spin-polarised): 88 s on 16 vCPUs (Intel Xeon).", "r²SCAN+U single point (20 atoms, 72 k-points, spin-polarised): 88 s on 16 vCPUs (Intel Xeon).", "Together these used 47 vCPU-minutes."]}}